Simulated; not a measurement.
{"formula": "Na3Th2PuN6", "space_group": "C2/m", "property": "electric field gradients and quadrupole couplings", "method": {"name": "r²SCAN", "program": "dft", "known_error": "In our tests on 74 crystals, none a known magnet or with a U, 83 quadrupole couplings lay typically 10% from the measured ones, but small ones can be far off, and in four salts with nearly degenerate d orbitals Fe's Mössbauer splittings were mostly 1.6 to 3 times too large."}, "notes": ["The gradients are for atoms at rest. Vzz is the tensor's principal value of largest size. A coupling is the size of eQVzz/h, for the isotope's tabulated quadrupole moment Q (Stone, IAEA, INDC(NDS)-0833, 2021). A site's number counts its element's sites in the structure's order.", "Spin–orbit coupling is left out, which can move the gradients at and beside Th and Pu. In our tests it moved some heavy elements' by next to nothing, and Bi's in Bi₂Se₃ by over half.", "We haven't compared a gradient at Th with measurement, so the known error doesn't cover it.", "The gradients are those of the magnetic state, whose order, uneven filling of the orbitals or slight distortion can give a site a gradient or an asymmetry that the structure's symmetry forbids. Where it makes a site's atoms differ, the largest is given. An NQR line leaves out the hyperfine field of that order, which would split it.", "The remaining notes are on the crystal's structure and ground state.", "A partly filled 5f shell has several states in r²SCAN, and a calculation can end in one that is up to 0.1 eV per atom above the lowest, with another gap and another ranking of the magnetic orders.", "r²SCAN puts the filled 5f levels of plutonium too high and the empty ones too low, so the real gap may be much wider than r²SCAN's.", "With spin–orbit coupling a gap in r²SCAN is usually too narrow, so it needn't be nearer the real one than the gap without.", "r²SCAN can choose the wrong magnetic order, or give one to a crystal that really has none."], "caution": "The crystal's structure or ground state is in some doubt; see the notes after the results.", "values": {"sites": {"Na1": {"Vzz_1e21_V_per_m2": -1.22, "asymmetry": 0.64, "Vzz_axis": "at 37° to its shortest bond (to N)", "isotope": "23Na", "quadrupole_coupling_size_MHz": 3.06, "highest_NQR_line_MHz": 1.63}, "Na2": {"Vzz_1e21_V_per_m2": -1.16, "asymmetry": 0.34, "Vzz_axis": "at 60° to its shortest bond (to N)", "isotope": "23Na", "quadrupole_coupling_size_MHz": 2.93, "highest_NQR_line_MHz": 1.49}, "Th": {"Vzz_1e21_V_per_m2": 62.8, "asymmetry": 0.1, "isotope": "229Th", "quadrupole_coupling_size_MHz": 4719, "highest_NQR_line_MHz": 1413}, "Pu": {"Vzz_1e21_V_per_m2": null}, "N1": {"Vzz_1e21_V_per_m2": 1.81, "asymmetry": 0.64, "isotope": "14N", "quadrupole_coupling_size_MHz": 0.896, "highest_NQR_line_MHz": 0.816}, "N2": {"Vzz_1e21_V_per_m2": 1.96, "asymmetry": 0.68, "isotope": "14N", "quadrupole_coupling_size_MHz": 0.966, "highest_NQR_line_MHz": 0.889}}}, "structure": {"cell": {"a": 6.204, "b": 10.814, "c": 6.026, "beta": 109.28}, "sites": [["Na", "2a", 0, 0, 0], ["Na", "4g", 0, 0.3536, 0], ["Th", "4h", 0, 0.1672, 0.5], ["Pu", "2d", 0, 0.5, 0.5], ["N", "4i", 0.2582, 0, 0.6856], ["N", "8j", 0.2086, 0.3519, 0.6886]], "relaxed_in": "r²SCAN", "starting_structure": "a calculated one from the Alexandria database"}, "ground_state": {"method": "r²SCAN", "program": "dft", "energy_above_hull_meV_per_atom": 59, "magnetic_order": "ferromagnetic", "kind_of_order_is_decided_in_this_method": false}, "notes_on_the_results": {"notes": ["In 10²¹ V/m², Vzz comes out as +61.6 (asymmetry 0.09) at Pu. That isn't given as a value, since the f shell may be partly filled, and this calculation can't be relied on for which of its orbitals are filled.", "The remaining notes are on the crystal's structure and ground state.", "The ground state's moments on plutonium are the spins alone, without the orbital moments that spin–orbit coupling brings. The real moments on plutonium, and their order, may be quite different, or they may vanish.", "The magnetic order is undecided, since the lowest states are too close to rank with confidence.", "The gap depends on the order: in r²SCAN and on the same k-points, another state, with opposed spins and no net moment, has a gap that is 0.16 eV wider."]}, "run_times": {"this_property": ["r²SCAN single point with electric field gradients (12 atoms, 216 k-points, spin-polarised): 25 s on 16 vCPUs (Intel Xeon)."]}}